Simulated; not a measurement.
{"formula": "Mg2GaSbN4", "space_group": "Pmn2_1", "property": "point defect", "of": {"defect": "Mg on Ga's site"}, "method": {"name": "HSE06 supercell at one k-point, with the atoms held where r²SCAN left them after a search in PBEsol, and corrected for its size", "program": "VASP 6.6.1, with our DFT code for the band gap and the permittivities, and pydefect 0.10.1 for the correction", "known_error": "This sort of defect wasn't checked systematically, but donors' levels deeper than 0.1 eV were 0.3 eV from measured ones on average, and anion vacancies' 0.5 eV; it binds localised holes less deeply than our study in r²SCAN, by up to 2 eV in the widest gaps."}, "notes": ["Charges from +1 to −1 were calculated, in a supercell of 64 atoms whose images lie 10.3 Å apart. There, at one mean-value k-point, away from Γ, VASP relaxed ten defect structures with PBEsol, and then, with r²SCAN, the best at each charge that the defect held. A relaxation stops, often at its first step in the second functional, once it is predicted to gain under 4 meV more in the first or 8 meV in the second, and that gain is counted. One that runs out of steps may have up to 50 meV left. The size correction (after Kumagai and Oba) uses a static permittivity of 7.9 to 9.8 by axis.", "VASP then ran HSE06 on three of the defect's structures and on the perfect cell, with the atoms held. Those are the states that were stable in r²SCAN or might become so, and the hybrid hasn't tested any other charge. The valence-band top is the perfect cell's highest level, moved by r²SCAN's step from its k-point to the true top, and the gap of 2.6 eV is HSE06's by our DFT code. These values leave out spin–orbit coupling, which hardly changes the ground state's gap.", "Only the nearest neighbours are listed, so longer bonds may be left out.", "The remaining notes are on the crystal's structure and ground state.", "The gap in r²SCAN is typically 20 to 30% too narrow, by our tests."], "caution": "Some of these results are doubtful; see the notes after them.", "values": {"host_band_gap_eV": 2.64, "stable_charges": [0, -1], "further_charges_may_be_stable": true, "transition_levels": [{"charges": "0/-1", "above_valence_band_eV": 0.55, "below_conduction_band_eV": 2.09}]}, "structure": {"cell": {"a": 6.55, "b": 5.872, "c": 5.34}, "sites": [["Mg", "4b", 0.2497, 0.1658, 0], ["Ga", "2a", 0, 0.3377, 0.4949], ["Sb", "2a", 0, 0.6579, 0.9945], ["N", "2a", 0, 0.3436, 0.1298], ["N", "2a", 0, 0.6499, 0.6212], ["N", "4b", 0.2482, 0.1757, 0.6063]], "relaxed_in": "r²SCAN", "starting_structure": "a calculated one from the Alexandria database"}, "ground_state": {"method": "r²SCAN", "program": "our DFT code", "energy_above_hull_meV_per_atom": 0, "magnetic_order": "none"}, "notes_on_the_results": {"notes": ["As the Fermi level rises through the gap, the defect's charge goes from 0 to −1. (0/−1) lies 0.55 eV above the valence-band top and 2.09 eV below the conduction-band bottom. No positive state was found to be stable in the gap (but no starting structure put a second hole into the first one's distortion).", "Counting from the valence-band top, the study from r²SCAN's energies, in the same gap, has (0/−1) at 0.72 eV. That study's energy at a charge of 0 isn't plain r²SCAN's, whose self-interaction tends to spread a carrier. The trapped hole's energy is taken from its orbital, as calculated in the same structure without that carrier.", "At a charge of −1, it has 4 N at 2.05 Å, where Ga had 4 N at 1.95 to 1.98 Å. At a charge of 0, with one unpaired electron and 46% of the atoms' spin on one N, it has 4 N at 2.04 to 2.08 Å, where Ga had 4 N at 1.95 to 1.98 Å.", "With self-interaction taken out, the study in r²SCAN traps a hole 0.72 eV from the valence-band top, at a charge of 0. Methods can differ by half an eV or more on such a carrier, even on one structure.", "HSE06 often makes so wide a gap too narrow, by a few tenths of an eV or, in the widest, by over 2 eV, so levels may lie further from one edge or both than is given, and one just inside the true gap may be missed."]}, "run_times": {"this_property": ["Our DFT code, r²SCAN single point (16 atoms, 48 k-points): 5 s on 4 vCPUs (AMD EPYC 9R45).", "Our DFT code, HSE06 single point with band energies (16 atoms, 54 k-points, bands at 2 k-points): 60 s on 16 vCPUs (AMD EPYC).", "Our DFT code, r²SCAN single point with band energies (16 atoms, 108 k-points, bands at 4 k-points): 16 s on 4 vCPUs (AMD EPYC).", "Our DFT code, r²SCAN DFPT Γ-point phonons, permittivity and Born charges with their ground state (16 atoms, 72 k-points, 336-point k-mesh for the density and further k-points of its own for the field's response): 1.8 min on 16 vCPUs (AMD EPYC).", "pydefect, finite-size charge corrections, 16 runs: 2 to 3 s each on 4 vCPUs (Intel Xeon), summing to 34 s.", "Its runs, timed or not, include those on the perfect crystal, and the semilocal search for the defect's structures."]}}